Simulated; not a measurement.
{"material": "amorphous La₅₀Pb₁₉Hf₁₇Bi₁₄ oxide", "nominal_atomic_percent": {"Bi": 5.62, "Hf": 6.83, "La": 20.08, "O": 59.84, "Pb": 7.63}, "how_its_cells_were_made": "The learned potential PET-MAD-S 1.6 cooled 6 melts of about 101 atoms (starting temperature 3600 to 4300 K) at 80 to 95 K/ps, with its pressure corrected to DFT's, to 45% of their starting temperature, and then to 300 K in a few ps. VASP, in r²SCAN+rVV10 without spin, then relaxed each glass's atoms and volume at 0 K. Springs kept the hot anions from pairing. So fast a quench leaves more disorder than a real glass has, and the composition may really crystallise or unmix.", "cells": 6, "density": {"method": "The volume that VASP's r²SCAN+rVV10 gave after the learned potential's quench.", "known_error": "It was 4% from the measured density (root mean square) in 45 oxide glasses and dense films.", "g_per_cm3": 7.49}, "thermal_conductivity": {"method": "Calculated by the harmonic theory of Allen and Feldman, in r²SCAN+rVV10 without spin, by our plane-wave PAW DFT code. That relaxed each cell's atoms again at its volume, to 0.003 eV/Å, and found its force constants by perturbation theory, at 500 eV and Γ. They were interpolated to 4×4×4 wavevectors, with the long-ranged forces of the Born charges. A mode's diffusivity sums its couplings to the others by the heat flux, and we gave that sum's delta function a Gaussian's standard deviation of 0.76 to 0.8 meV, which is four spacings of the lower half of the modes. The modes have Bose–Einstein statistics, and the structure is frozen at every temperature. Anharmonicity, the long free paths of sound waves, any electrons' heat and a film's interfaces are left out.", "known_error": "It usually reads low, and it failed its check on films. For about 55 bulk oxide glasses at room temperature, it gave a median 0.8 of the measured value, and 0.65 to 1.1 for eight in ten. About a quarter of those were measured as diffusivities, which we multiplied by our own heat capacities. For 19 oxide and nitride films the median was 0.8 too, but that range was 0.5 to 1.6, and it predicted the changes between one laboratory's films no better than assuming none. In–Zn and In–Ga–Zn oxides read 0.45 to 0.75, and no oxide of Hf or Zr could be checked. Other temperatures are nearly unchecked, and the cold values can be much lower still, as Si₃N₄'s was at 100 K.", "numerical_tests": "In tests on three to fourteen oxide cells each, other k-points, a higher cutoff or HSE06 moved the value at 300 K by under 2%. Twice the atoms moved Al₂O₃'s by 2%, and SiO₂'s by −1 ± 8%. VASP's force constants, with our own sum, agreed within 3% in two cells.", "cautions": ["Some of these results are doubtful; see the notes after them."], "at_300_k_w_per_m_k": 0.593, "its_standard_error_over_the_cells": 0.007, "by_cell_at_300_k_w_per_m_k": {"1": 0.575, "2": 0.598, "3": 0.608, "4": 0.618, "5": 0.573, "6": 0.589}, "thermal_diffusivity_at_300_k_mm2_per_s": 0.29, "by_temperature_w_per_m_k": {"100 K": 0.336, "150 K": 0.442, "200 K": 0.514, "250 K": 0.561, "300 K": 0.593, "400 K": 0.631, "500 K": 0.65, "600 K": 0.662}, "notes_on_the_results": {"cautions": ["In cells 2 and 5, some interpolated modes away from Γ are imaginary, and are left out."]}}, "minimum_thermal_conductivity": {"method": "Cahill and Pohl's formula, for comparison, with the speeds of sound from Voigt's averages of VASP's r²SCAN+rVV10 elastic constants. For those a learned potential proposed how the ions follow a strain.", "known_error": "For about 75 oxides and nitrides, the value at 300 K was a median 1.0 times the measured one, and 0.7 to 1.6 for eight in ten. Such cells' Young's moduli average about a fifth under the measured ones, so the speeds are probably a tenth low.", "longitudinal_and_transverse_speeds_km_per_s": [3.6, 1.85], "at_300_k_w_per_m_k": 0.58, "at_high_temperature_w_per_m_k": 0.61}, "thermodynamics": {"method": "Our harmonic sums over the same r²SCAN+rVV10 modes of our DFT code, at constant volume.", "known_error": "They weren't checked against measurements. They leave out anharmonicity, expansion, the glass transition and the configurational entropy.", "heat_capacity_j_per_g_k": {"100 K": 0.146, "150 K": 0.199, "200 K": 0.234, "250 K": 0.258, "300 K": 0.274, "400 K": 0.293, "500 K": 0.303, "600 K": 0.309}, "vibrational_entropy_at_300_k_j_per_k_and_mole_of_atoms": 27.5, "zero_point_energy_mev_per_atom": 49.6}, "vibrations": {"method": "Our sums over the same harmonic r²SCAN+rVV10 modes and Allen–Feldman diffusivities of our DFT code, with the cells pooled. A participation ratio is 1 where all atoms share a mode's energy equally.", "known_error": "They weren't checked against measurements. In four cells of various glasses, VASP's wavenumbers agreed within about 5 cm⁻¹ (root mean square). So small a cell describes the lowest band poorly, and overstates a localised mode's participation ratio.", "columns": ["per cent of the modes", "their mean diffusivity in mm²/s", "per cent of the conductivity at 300 K", "their mean participation ratio at Γ", "per cent of the infrared intensity at Γ, by the Born charges of every cell"], "by_wavenumber_per_cm": {"0 to 50": [5.4, 0.48, 10.6, 0.19, 0.3], "50 to 100": [14.9, 0.32, 19.2, 0.26, 1.8], "100 to 150": [12.8, 0.291, 14.8, 0.31, 4.0], "150 to 200": [10.5, 0.229, 9.3, 0.33, 7.6], "200 to 250": [8.6, 0.223, 7.1, 0.32, 14.7], "250 to 300": [8.8, 0.265, 8.2, 0.3, 21.5], "300 to 350": [8.5, 0.284, 8.1, 0.29, 17.2], "350 to 400": [7.0, 0.293, 6.4, 0.28, 10.0], "400 to 450": [5.7, 0.299, 5.0, 0.26, 6.9], "450 to 500": [5.5, 0.323, 4.8, 0.27, 5.9], "500 to 550": [4.9, 0.31, 3.8, 0.25, 4.7], "550 to 600": [3.4, 0.268, 2.1, 0.2, 2.9], "600 to 650": [1.7, 0.161, 0.6, 0.12, 1.1], "650 to 700": [1.5, 0.041, 0.1, 0.06, 0.8], "700 to 750": [0.6, 0.012, 0.0, 0.03, 0.4], "750 to 800": [0.1, 0.011, 0.0, 0.02, 0.1]}}, "dielectric_response": {"method": "Perturbation theory in r²SCAN+rVV10 by our DFT code, on a shifted 2×2×2 mesh, with the ions' part from the harmonic modes at Γ. One soft mode can dominate that part in a cell, so these are medians over every cell.", "known_error": "These weren't themselves checked against measurements. In 356 oxide cells both constants were a median 2% above those of a method in VASP, whose static constant erred by about 25% against measured oxides. That one was 1.6 to 1.8 times too high for five of nine films with much La or Zr, and only 0.4 to 0.6 of the four highest measured constants, those of Nb₂O₅, SrTa₂O₆, LaLuO₃ and a bismuth borate.", "electronic_dielectric_constant": 4.61, "static_dielectric_constant": 24.9, "mean_born_charges_e": {"Bi": 3.6, "Hf": 4.86, "La": 4.19, "O": -2.63, "Pb": 2.7}}, "run_times": ["r²SCAN+rVV10 relaxation, perturbation theory with a field and Allen–Feldman sums in our DFT code, 6 runs (100 to 102 atoms): 916 to 1,031 s each on 16 vCPUs (AMD EPYC)."]}